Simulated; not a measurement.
{"formula": "Sr2BiRuO6", "space_group": "C2/m", "property": "relaxed structure and formation energy", "method": {"name": "r²SCAN", "program": "dft", "known_error": "On oxides and halides in our tests, it missed measured formation enthalpies by 0.07 eV per atom and volumes by 1% on average. Its competing phases and elements may have used any of our builds. Put on one zero, their energies agreed within 0.13 meV per atom in nine of ten, but about one magnetic run in fifty ended in another state."}, "notes": ["A learned potential took the relaxation's first steps, and DFT finished it. No distortion of lower symmetry was looked for, except any that an order of spins or orbitals brings, so the crystal may be unstable against one.", "The values with spin–orbit coupling rest on a further run, with no atom moved and the spins started along c. All the others leave it out. In our tests on four compounds of Pb, formation energies lay 0.12 eV per atom below measured enthalpies on average without the coupling, and 0.03 below with it.", "The hull is built from a list of measured and predicted phases of these elements, in the same method. Most of those were relaxed by a learned potential and then loosely by DFT, which in a few left the potential's cell as it was.", "In our tests the cohesive energies of 22 transition metals missed by 0.4 eV per atom on average, and a compound carries its elements' errors in proportion.", "Without spin–orbit coupling, which lowers free atoms of Tl, Pb, Bi and Po, the cohesive energy is too high.", "A label such as O1 counts that element's sites, in the structure's order.", "Through its 9 O, Sr shares faces with 1 Sr, 1 Bi and 2 Ru, edges with 4 Sr, 3 Bi and 1 Ru, and corners with 6 Sr and 1 Ru. Through its 6 O, Bi shares faces with 2 Sr, edges with 6 Sr, and corners with 6 Ru. Through its 6 O, Ru shares faces with 4 Sr, edges with 2 Sr, and corners with 2 Sr and 6 Bi.", "Our list of phases has no other structure of this formula, so none was compared.", "Its gap is called direct or indirect in the zone of the magnetic cell, which is twice as large as the crystal's primitive cell and folds its bands.", "With spin–orbit coupling a gap in r²SCAN is usually too narrow, so it needn't be nearer the real one than the gap without.", "The magnetic orders were compared without spin–orbit coupling, which is strong on Ru, and can change which is lowest.", "r²SCAN can choose the wrong magnetic order, or give one to a crystal that really has none."], "caution": "Some of these results are doubtful; see the notes after them.", "values": {"formation_energy_eV_per_atom": -2.028, "energy_above_hull_meV_per_atom": 35, "cohesive_energy_eV_per_atom": 4.95, "band_gap_eV": 0.69, "gap_is_direct": false, "least_direct_gap_eV": 0.74, "density_g_per_cm3": 6.75, "volume_Å3_per_atom": 14.3, "magnetic_order": "antiferromagnetic", "kind_of_order_is_decided_in_this_method": true, "net_moment_μB_per_formula_unit": 0.0, "formation_energy_with_spin_orbit_eV_per_atom": -1.978, "band_gap_with_spin_orbit_eV": 0.57, "dimensions_of_bonding": 3, "is_polar": false, "nearest_neighbours_Å": {"Ru–O": 1.96, "Bi–O": 2.3, "Sr–O": 2.51}, "neighbours": {"Sr": "9 O (5 at 2.51 to 2.61 and 4 at 2.99 to 3.21 Å) [3 more O at 3.43 to 3.44 Å]", "Bi": "6 O (4 at 2.30 and 2 at 2.32 Å) [BiO₆ octahedron, angles 84 to 96°]", "Ru": "6 O (4 at 1.96 and 2 at 1.97 Å) [RuO₆ octahedron]", "O1": "1 Ru at 1.97 Å, 1 Bi at 2.32 Å and 3 Sr (1 at 2.51 and 2 at 2.99 Å)", "O2": "1 Ru at 1.96 Å, 1 Bi at 2.30 Å and 3 Sr (1 at 2.56, 1 at 2.61 and 1 at 3.21 Å)"}, "shortest_distances_of_other_pairs_Å": {"Sr–Ru": 3.51, "Sr–Bi": 3.58}, "lowest_mixture_of_other_formulas": [{"formula": "Sr5Ru4O15", "space_group": "P-3c1", "share_of_atoms": 0.4, "formation_energy_eV_per_atom": -2.084, "structure_is_by_analogy": true}, {"formula": "SrBi2O4", "space_group": "C2/m", "share_of_atoms": 0.35, "formation_energy_eV_per_atom": -1.855, "structure_is_from": "the Materials Project"}, {"formula": "Sr4Ru2O9", "space_group": "P321", "share_of_atoms": 0.25, "formation_energy_eV_per_atom": -2.319, "structure_is_from": "the Materials Project"}], "energy_above_that_mixture_meV_per_atom": 35}, "structure": {"cell": {"a": 10.013, "b": 5.824, "c": 5.936, "beta": 124.28}, "sites": [["Sr", "4i", 0.2449, 0, 0.7297], ["Bi", "2a", 0, 0, 0], ["Ru", "2d", 0, 0.5, 0.5], ["O", "4i", 0.274, 0, 0.179], ["O", "8j", 0.055, 0.2646, 0.3289]], "relaxed_in": "r²SCAN", "before_relaxation": {"source": "a calculated one, made by putting other elements into a structure from the Materials Project or the Crystallography Open Database and relaxing it with the learned potential PET-OMat", "space_group": "C2/m", "cell": {"a": 10.067, "b": 5.881, "c": 5.989, "beta": 124.25}, "sites": [["Sr", "4i", 0.2443, 0, 0.7276], ["Bi", "2a", 0, 0, 0], ["Ru", "2d", 0, 0.5, 0.5], ["O", "4i", 0.2742, 0, 0.1763], ["O", "8j", 0.0566, 0.2645, 0.3306]]}}, "notes_on_the_results": {"notes": ["The formation energy is relative to fcc Sr (ferromagnetic in r²SCAN, unlike the real metal; the moments lower that metal by about 8 meV per Sr atom), rhombohedral Bi, hcp Ru and O₂ molecules.", "Spin–orbit coupling changes the gap by at most a third, and on average narrows the direct gaps by under a third of the least one, so the bands are taken not to be inverted by it.", "Without a U, the gap in r²SCAN of a compound with moments on an open d shell can be several times too narrow."]}, "run_times": {"relaxation_and_ground_state": ["r²SCAN single point, 15 runs: from 7 s (10 atoms, 100 k-points, spin-polarised, light settings) to 31 s (20 atoms, 150 k-points, spin-polarised) on 4 vCPUs, summing to 3.5 min.", "r²SCAN relaxation (10 atoms, 5×5×5 k-mesh, spin-polarised, 5 steps): 15 s on 4 vCPUs (AMD EPYC 9R45).", "r²SCAN single point with band energies (20 atoms, 150 k-points, bands at 151 k-points, spin-polarised): 35 s on 16 vCPUs (Intel Xeon).", "r²SCAN single point with band energies, 2 runs (20 atoms, spin-polarised): 32 s (48 k-points, bands at 11 k-points) and 38 s (150 k-points, bands at 20 k-points) on 4 vCPUs.", "r²SCAN+SOC single point with band energies, 2 runs (20 atoms, 48 k-points): 71 s (bands at 11 k-points) and 6.7 min (with a search for the band edges over many further k-points) on 16 vCPUs (AMD EPYC).", "Together these used 2.6 vCPU-hours."]}}